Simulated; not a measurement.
{"formula": "YPd4CuSn2", "space_group": "R-3m", "property": "relaxed structure and formation energy", "method": {"name": "r²SCAN", "program": "dft", "known_error": "On alloys and other crystals with few anions or none in our tests, it missed measured formation enthalpies by 0.05 eV per atom and volumes by 1.5% on average. Its competing phases and elements may have used any of our builds. Put on one zero, their energies agreed within 0.13 meV per atom in nine of ten, but about one magnetic run in fifty ended in another state."}, "notes": ["The values with spin–orbit coupling rest on a further run, with no atom moved. All the others leave it out.", "The hull is built from a list of measured and predicted phases of these elements, in the same method. Most of those were relaxed by a learned potential and then loosely by DFT, which in a few left the potential's cell as it was.", "In our tests the cohesive energies of 22 transition metals missed by 0.4 eV per atom on average, and a compound carries its elements' errors in proportion.", "The states at the Fermi level are averaged over about 0.1 eV.", "A label such as Pd1 counts that element's sites, in the structure's order.", "The formation energy is relative to hcp Y (ferromagnetic in r²SCAN, unlike the real metal; the moments lower that metal by about 40 meV per Y atom), fcc Pd (ferromagnetic in r²SCAN, unlike the real metal; the moments lower that metal by about 10 meV per Pd atom), fcc Cu and grey Sn.", "Our list of phases has no other structure of this formula, so none was compared.", "r²SCAN puts grey tin, the reference for Sn, about 0.1 eV per atom too far below white tin, the metal (against the real difference in Mehl et al., arXiv:2010.07168). So a metal's formation energy can be about 0.1 eV too high for each Sn atom, as our fit to measured intermetallics also finds, with a wide scatter. That changes its energy above the hull only where elemental Sn is a competing phase."], "structure": {"cell": {"a": 4.564, "c": 23.416}, "sites": [["Y", "3a", 0, 0, 0], ["Pd", "6c", 0, 0, 0.1291], ["Pd", "6c", 0, 0, 0.392], ["Cu", "3b", 0, 0, 0.5], ["Sn", "6c", 0, 0, 0.246]], "relaxed_in": "r²SCAN", "before_relaxation": {"source": "a calculated one from the Alexandria database", "space_group": "R-3m", "cell": {"a": 4.639, "c": 23.171}, "sites": [["Y", "3a", 0, 0, 0], ["Pd", "6c", 0, 0, 0.1288], ["Pd", "6c", 0, 0, 0.389], ["Cu", "3b", 0, 0, 0.5], ["Sn", "6c", 0, 0, 0.2477]]}}, "values": {"formation_energy_eV_per_atom": -0.596, "energy_above_hull_meV_per_atom": 59, "cohesive_energy_eV_per_atom": 4.46, "band_gap_eV": 0.0, "states_at_fermi_level_per_eV_per_atom": 0.43, "unenhanced_sommerfeld_coefficient_mJ_per_K2_per_mol_of_atoms": 1.0, "density_g_per_cm3": 9.62, "volume_Å3_per_atom": 17.6, "magnetic_order": "none", "formation_energy_with_spin_orbit_eV_per_atom": -0.59, "band_gap_with_spin_orbit_eV": 0.0, "states_at_fermi_level_with_spin_orbit_per_eV_per_atom": 0.43, "dimensions_of_bonding": 3, "is_polar": false, "nearest_neighbours_Å": {"Pd–Cu": 2.53, "Pd–Sn": 2.72, "Y–Pd": 2.97}, "neighbours": {"Y": "8 Pd (6 at 2.97 and 2 at 3.02 Å) and 6 Sn at 3.34 Å", "Pd1": "4 Sn (1 at 2.74 and 3 at 2.81 Å), 3 Cu at 2.78 Å, 1 Y at 3.02 Å and 6 Pd (3 at 3.11 and 3 at 3.17 Å)", "Pd2": "1 Cu at 2.53 Å, 4 Sn (3 at 2.72 and 1 at 3.42 Å), 3 Y at 2.97 Å and 3 Pd at 3.11 Å", "Cu": "8 Pd (2 at 2.53 and 6 at 2.78 Å) [cube]", "Sn": "8 Pd (7 at 2.72 to 2.81 and 1 at 3.42 Å), 3 Cu at 3.22 Å and 3 Y at 3.34 Å"}, "lowest_mixture_of_other_formulas": [{"formula": "YPd2Sn", "space_group": "P6_3/mmc", "share_of_atoms": 0.5, "formation_energy_eV_per_atom": -0.913, "structure_is_by_analogy": true}, {"formula": "Pd2Sn", "space_group": "Pnma", "share_of_atoms": 0.375, "formation_energy_eV_per_atom": -0.528, "structure_is_from": "the Materials Project"}, {"formula": "Cu", "share_of_atoms": 0.125}], "energy_above_that_mixture_meV_per_atom": 59}, "notes_on_the_results": {"notes": ["DFT reaches this structure both by itself and after a learned potential has taken the relaxation's first steps. No distortion of lower symmetry was looked for, except any that an order of spins or orbitals brings, so the crystal may be unstable against one.", "The YPd₂Sn in the mixture lies 28 meV per atom below a measured form, which is in space group Fm-3m (COD 1523938).", "No lower state came from starting with parallel spins."]}, "run_times": {"relaxation_and_ground_state": ["The learned potential PET-MAD, first guess at the structure, which DFT may not use (8 atoms): 15 s on 4 vCPUs (AMD EPYC).", "r²SCAN single point, 6 runs (8 atoms): from 8 s (256 k-points, light settings) to 19 s (784 k-points) on 4 vCPUs (AMD EPYC), summing to 72 s.", "r²SCAN relaxation, 2 runs (8 atoms): 10 s (108 k-points, 4 steps) and 24 s (256 k-points, 8 steps) on 4 vCPUs (AMD EPYC).", "r²SCAN relaxation (8 atoms, 784 k-points, 5 steps): 13 s on 16 vCPUs (AMD EPYC).", "r²SCAN single point with band energies (8 atoms, 392 k-points, bands at 180 k-points): 12 s on 16 vCPUs (AMD EPYC).", "r²SCAN single point with density of states (8 atoms, 196 k-points, 1,568-point k-mesh for the density of states): 17 s on 4 vCPUs (AMD EPYC).", "r²SCAN+SOC single point with density of states (8 atoms, 196 k-points, 1,568-point k-mesh for the density of states): 15 s on 16 vCPUs (AMD EPYC).", "Together these used 20 vCPU-minutes."]}}